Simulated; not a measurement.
{"property": "core-level binding energies and their shifts (XPS)", "surface": "bare bixbyite In₂O₃(111)", "species": "BCl3 (boron trichloride), after a reaction on the surface. It is split into BCl2 (bonded to the surface's O) and Cl (bonded to the surface's In). Within the adsorbate 1 B–Cl bond opened.", "structure_from": "r²SCAN+rVV10 in our DFT code relaxed it, after a search with a learned potential. That search was for the whole adsorbate and met this product on the way, so other products may lie lower, and the barrier to it wasn't calculated. In that functional it lies at -3.38 eV from the clean slab and the free adsorbate.", "series": ["Core levels of the products of the adsorption of chlorinating gases on bare bixbyite In₂O₃(111), changing the gas", "Core levels of the products of the adsorption of the compounds MCl3 on bare bixbyite In₂O₃(111), changing the central atom M", "Core levels of the products of the adsorption of BCl3 on bare oxides, changing the oxide", "Core levels of the products of the adsorption of BCl3 on bixbyite In₂O₃(111), changing how the surface is ended"], "slab": "The slab was cut from the bulk crystal, with 3 trilayers, of which the lowest is held. Its back is bare and relaxed. Here its cell has 72 O, 48 In, B and 3 Cl in all, on 1.78 nm², which makes 0.56 of the added species per nm².", "definition": "A binding energy is the energy that takes one electron out of that atom's core shell, with the other electrons relaxed and the nuclei held, as in the main line of an X-ray photoelectron spectrum (XPS). It counts from the clean face's vacuum level, with the substrate's own lines held where they are on the clean face, as spectra are aligned in practice. A measured spectrum counts from the sample's Fermi level, and so lies several eV lower, so it's the distances between the lines here, the substrate's included, that compare with one. A shift is this line less the other, so that a positive one is a higher binding energy. Its initial-state part is the change in the depth of the shell's Kohn–Sham level without a hole, and its final-state part is the rest, which is negative where the hole is better screened. Satellites, multiplets and vibrations are left out.", "method": "Plane-wave PAW DFT in VASP 6.6.1, in r²SCAN, HSE06 and PBEsol, all on that one structure, with a cutoff of 450 eV, real-space projectors, Gaussian smearing of 0.05 eV, the Γ point, and the Coulomb kernel cut off across the vacuum. The PAW files are O, In_d, B and Cl_GW. Each energy is the difference of two self-consistent total energies, with and without the hole (ΔSCF). The hole is spherical and has no spin, and the rest of the core is frozen. The runs have no spin. The electron leaves the slab. Our own classical correction turns the thin slab, with a hole in every cell, into a thick solid with one hole. It treats the hole as a charge in a layered dielectric (after Komsa and Pasquarello, Phys. Rev. Lett. 110, 095505, 2013), whose permittivity is the slab's own answer to a field in r²SCAN. With a hole the bands' fillings are held, with few or no empty bands, so VASP's warnings of too few bands and of their order are expected. The energy is minimised until a step gains under 3 meV, or for at most 16 steps (twice, if those still gain over 30), in PBEsol from the ground state's orbitals, and then in each other functional from the last one's. That aims at the state which grows out of the ground state, though where the hole pulls an empty level down, electrons can drift into it. Charges are Bader's, from critic2, and count the hole's own. They're only a rough guide to a shift, since a hole makes its atom's basin swell, and the border between two atoms of one element moves easily. So a species' gain of Bader electrons overstates what the hole draws from the slab, most of all where its atom is bonded to the surface. A bond here is a distance within about 0.4 Å of the sum of two covalent radii.", "scale": "The calculation gives only differences, so each functional is made to match one measured line of each element, which no shift depends on: B 1s at 199.98 eV in BCl3 gas (as given by Beach, 1985); Cl 2p3/2 at 207.39 eV in HCl gas (as given by Beach, 1985); In 3d5/2 at 443.9 eV from the Fermi level in indium (as given by the X-Ray Data Booklet), with HSE06 made to match r²SCAN on InMe3 gas instead; O 1s at 539.9 eV in H2O gas (as given by Ozaki et al., 2016). ", "known_errors": "Our lab check was on OH, water and small molecules on oxides, half of them on TiO₂. r²SCAN missed 14 measured shifts between two lines of one element in one sample by 0.30 eV on average, or 11% of their mean size (HSE06 by 0.31 eV and PBEsol by 0.29 eV), and by 1.1 at most, and had the right sign in 14 of the 14 of 0.2 eV or more. It missed 4 distances between lines of unlike elements by 0.34 eV on average, or 0.16% (HSE06 by 0.26 eV and PBEsol by 0.53 eV), and by 0.5 at most. That met our own marks. It had no case like this one, with such a species on this sort of substrate, so these values' errors may be larger. The scale of In is set in a metallic crystal, and carries over to other materials less well. On such scales r²SCAN's binding energies of gases were off from measurements by -0.1 to +0.1 eV for Sn, -1.2 to -0.3 eV for Ti, -1.1 to -0.3 eV for Cr, +0.3 to +0.4 eV for Fe and +0.2 to +0.9 eV for Co (at most 0.3%), and no other element was tested. A distance between such a line and another element's has that error too, and shifts between like compounds should be surer. On the molecules by which we chose the PAW files, r²SCAN's shifts differed on average from those of all-electron PySCF, whose whole core relaxes, by 0.10 eV for B (3%; 5 molecules; 0.12 eV in the final-state part alone), 0.09 eV for Cl (3%; 7 molecules; 0.03 eV in the final-state part alone), 0.04 eV for In (2%; 3 molecules; 0.08 eV in the final-state part alone) and 0.03 eV for O (2%; 8 molecules; 0.05 eV in the final-state part alone). In tests on a few insulators and semiconductors, a line moved by 0.03 eV on average and 0.16 at most with the holes twice as far apart, at the same coverage (21 holes, in PBEsol); by 0.03 eV on average and 0.10 at most with a thicker slab (9 holes, in PBEsol); by 0.01 eV on average and 0.08 at most with a finer k-mesh (15 holes, in PBEsol); by 0.03 eV on average and 0.13 at most with a cutoff of 600 eV and exact projectors (9 holes, in r²SCAN). Between our thin slabs of one compound, the distance of the substrate's own lines from each other varies by up to about 0.4 eV (0.7 in SrTiO₃). No shift of a surface species from a free molecule was checked against measurements, and such a one also has the error of the face's vacuum level. The lines are for this coverage, and include the field of the species in the other cells. In three PBEsol tests outside metals, a quarter of the coverage moved a line by 0.14 to 0.37 eV, or 14 to 27% of the species' change to the vacuum level. A line also depends on its structure: bonds 0.02 Å shorter moved one molecule's Hf 4f by 0.22 eV.", "substrate": {"about": "Its own lines are of a hole on one atom near the clean slab's middle, which is only 4 Å under its outermost atoms, moved by their initial-state shifts to the mean of that element's atoms there.", "binding_energy_eV": {"In 3d5/2": {"r²SCAN": 449.37, "HSE06": 449.38, "PBEsol": 449.3}, "O 1s": {"r²SCAN": 534.94, "HSE06": 534.9, "PBEsol": 535.11}}, "standard_deviation_of_those_atoms'_levels_in_r²SCAN_eV": {"In": 0.1, "O": 0.14}, "electronic_permittivity_in_the_slab's_middle_in_r²SCAN": 4.5, "change_of_the_vacuum_level_from_the_clean_face's_in_r²SCAN_eV": 0.28}, "lines": [{"line": "B 1s", "atom": "B1", "which_is": "B in BCl2, bonded to 2 Cl, and to O of the surface", "atoms_like_it_with_itself": 1, "bond_lengths_ang": {"Cl": [1.76, 1.76], "surface O": [1.35]}, "height_over_the_clean_face's_outermost_heavy_atom_ang": 1.5, "binding_energy_eV": {"r²SCAN": 197.88, "HSE06": 197.85, "PBEsol": 197.84}, "shifts": [{"from": "free BCl3's B bonded to 3 Cl", "eV": {"r²SCAN": -2.1, "HSE06": -2.13, "PBEsol": -2.14}, "initial-state_part_in_r²SCAN_eV": -0.99, "final-state_part_in_r²SCAN_eV": -1.11}], "in_r²SCAN": {"bader_charge_without_and_with_the_hole_e": [2.17, 1.16], "species'_gain_of_bader_electrons_with_the_hole": 0.57, "correction_for_the_hole's_images_already_included_eV": 1.97}}, {"line": "Cl 2p3/2", "atom": "Cl2", "which_is": "Cl, bonded to 2 In of the surface", "atoms_like_it_with_itself": 1, "bond_lengths_ang": {"surface In": [2.64, 2.81]}, "height_over_the_clean_face's_outermost_heavy_atom_ang": 0.8, "binding_energy_eV": {"r²SCAN": 203.51, "HSE06": 203.47, "PBEsol": 203.52}, "shifts": [{"from": "free BCl3's Cl bonded to B", "eV": {"r²SCAN": -3.36, "HSE06": -3.42, "PBEsol": -3.35}, "initial-state_part_in_r²SCAN_eV": -1.28, "final-state_part_in_r²SCAN_eV": -2.08}], "in_r²SCAN": {"bader_charge_without_and_with_the_hole_e": [-0.67, 0.02], "species'_gain_of_bader_electrons_with_the_hole": 0.28, "correction_for_the_hole's_images_already_included_eV": 1.81}}, {"line": "Cl 2p3/2", "atom": "Cl3", "which_is": "Cl in BCl2, bonded to B", "atoms_like_it_with_itself": 2, "bond_lengths_ang": {"B": [1.76]}, "height_over_the_clean_face's_outermost_heavy_atom_ang": 2.5, "binding_energy_eV": {"r²SCAN": 204.95, "HSE06": 204.94, "PBEsol": 204.93}, "shifts": [{"from": "free BCl3's Cl bonded to B", "eV": {"r²SCAN": -1.92, "HSE06": -1.96, "PBEsol": -1.94}, "initial-state_part_in_r²SCAN_eV": -0.75, "final-state_part_in_r²SCAN_eV": -1.17}], "in_r²SCAN": {"bader_charge_without_and_with_the_hole_e": [-0.7, 0.05], "species'_gain_of_bader_electrons_with_the_hole": 0.17, "range_of_the_like_atoms'_initial-state_shifts_from_this_one_eV": [0.0, 0.06], "correction_for_the_hole's_images_already_included_eV": 2.06}}, {"line": "In 3d5/2", "atom": "In4", "which_is": "surface In bonded to 5 O, and to Cl of the species", "atoms_like_it_with_itself": 2, "bond_lengths_ang": {"O": [2.11, 2.13, 2.14, 2.18, 2.38], "species Cl": [2.64]}, "height_over_the_clean_face's_outermost_heavy_atom_ang": -0.9, "binding_energy_eV": {"r²SCAN": 449.66, "HSE06": 449.67, "PBEsol": 449.57}, "shifts": [{"from": "the substrate's own line", "eV": {"r²SCAN": 0.29, "HSE06": 0.29, "PBEsol": 0.28}, "initial-state_part_in_r²SCAN_eV": 0.19, "final-state_part_in_r²SCAN_eV": 0.1}], "in_r²SCAN": {"bader_charge_without_and_with_the_hole_e": [1.91, 2.33], "correction_for_the_hole's_images_already_included_eV": 1.71}}, {"line": "O 1s", "atom": "O5", "which_is": "surface O bonded to 3 In, and to B of the species", "atoms_like_it_with_itself": 1, "bond_lengths_ang": {"In": [2.34, 2.38, 2.38], "species B": [1.35]}, "height_over_the_clean_face's_outermost_heavy_atom_ang": 0.2, "binding_energy_eV": {"r²SCAN": 536.77, "HSE06": 536.72, "PBEsol": 536.81}, "shifts": [{"from": "the substrate's own line", "eV": {"r²SCAN": 1.83, "HSE06": 1.82, "PBEsol": 1.7}, "initial-state_part_in_r²SCAN_eV": 0.94, "final-state_part_in_r²SCAN_eV": 0.89}], "in_r²SCAN": {"bader_charge_without_and_with_the_hole_e": [-1.49, -0.91], "correction_for_the_hole's_images_already_included_eV": 1.85}}], "agreement_of_the_functionals": {"shifts_whose_sign_they_agree_on": 5, "shifts_whose_sign_they_disagree_on": 0, "their_mean_span": "0.06 eV, or 3% of the shifts' mean size"}, "clean_face's_top_atoms'_binding_energies_in_r²SCAN_eV": ["O bonded to 3 In, 0.0 Å deep: 534.11", "In bonded to 6 O, 0.8 Å deep: 448.85", "In bonded to 6 O, 1.1 Å deep: 449.18", "In bonded to 5 O, 0.9 Å deep: 449.55", "O bonded to 4 In, 1.8 Å deep: 534.76", "O bonded to 3 In, 0.4 Å deep: 534.51", "O bonded to 3 In, 0.5 Å deep: 534.94"], "structure": {"about": "In Å, with z along the outward normal. The atoms with lines are numbered, and the rest of the species and the slab's nearest atoms follow.", "cell_ang": [[14.324, 0.0, 0.0], [-7.162, 12.405, 0.0], [0.0, 0.0, 21.0]], "atoms": ["B1 0.00 0.00 0.00", "Cl2 1.96 2.81 -0.72", "Cl3 1.34 -0.64 0.94", "In4 1.97 0.80 -2.42", "O5 0.03 -0.07 -1.34", "Cl -1.36 0.73 0.84", "O 3.38 2.10 -3.31", "O 3.76 -0.23 -1.90", "O 0.36 1.84 -3.37", "O 1.65 -1.06 -3.51", "In -1.56 0.94 -2.74", "In 0.08 -2.16 -2.46", "In 3.66 4.09 -2.56", "O -1.48 -1.07 -3.59", "O 1.59 4.92 -3.05", "In -0.21 3.93 -2.81", "In 5.26 1.14 -2.43", "In 3.40 -2.21 -2.60", "O -1.67 -3.02 -1.59", "O -3.37 0.17 -1.95", "O 1.75 -3.13 -1.57"]}, "run_times": ["the ground state of a slab in VASP, in PBEsol and then r²SCAN and then HSE06, with its answer to a field (124 atoms): 4,431 s on 16 vCPUs (Intel Xeon).", "a core hole of a slab in VASP, in PBEsol and then r²SCAN and then HSE06, 5 runs (124 atoms): 1,956 to 2,671 s each on 16 vCPUs (AMD EPYC, Intel Xeon)."]}